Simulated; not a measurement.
{"formula": "Cu3Fe2(SeO3)6", "space_group": "P2_1/c", "property": "magnetic ordering temperature, exchange couplings and magnons", "method": {"name": "r²SCAN+U (U = 3 eV on Cu and 2.5 eV on Fe) fit to collinear orders' energies, with a classical Monte Carlo", "program": "The DFT code and UppASD 6.0.2", "known_error": "On oxides and fluorides with a U it was mostly too low, and came within a quarter of the measured ordering temperature for 7 of 9 in our first test but only 1 of 11 in a second, where it gave 0.1 to 2 times the measured one, and it was far too high for a ferromagnetic iodide."}, "notes": ["These values belong to the calculated collinear order, which may well not be the real one, and another order would have others.", "The couplings are from the energies of collinear orders, with the relaxed crystal held. 47 runs were made, in cells of up to 116 atoms. The k-meshes have 6 to 12 points.", "Without a U, this fit gave KCuF₃ five times its measured temperature, so with spins on Cu its temperatures may be far too high.", "The model leaves out anisotropy, which can hold a collinear order against a small gain.", "The Curie–Weiss temperature is much rougher than an ordering temperature, and can have the wrong sign where couplings compete.", "A coupling's neighbours are the number of such pairs that an atom of its first site has, on average.", "With a U the couplings and magnons may still be too strong. Classical spins order too low, which can hide that in the temperature.", "An element's sites are numbered as they come in the structure.", "The remaining notes are on the crystal's structure and ground state.", "A real form can lie above another if it is made at high pressure or temperature. DFT can also misrank two forms, as r²SCAN puts rutile above anatase, and hcp Co above bcc.", "In our tests on ten oxides and oxychlorides of divalent Cu, the gap in r²SCAN with a U missed measured ones by 0.4 eV on average, and was from 1.0 too narrow to 0.4 too wide.", "r²SCAN+U can choose the wrong magnetic order, or give one to a crystal that really has none.", "Where Cu is beyond divalent, the gap and the moments can be false: r²SCAN with a U gave both to LaCuO₃, whose films are paramagnetic metals (Wang et al., arXiv:2504.07369, 2025)."], "caution": "Some of these results are doubtful; see the notes after them.", "structure": {"cell": {"a": 5.409, "b": 18.953, "c": 9.147, "beta": 123.76}, "sites": [["Cu", "2a", 0, 0, 0], ["Cu", "4e", 0.2906, 0.0094, 0.6803], ["Fe", "4e", 0.2699, 0.1567, 0.2404], ["Se", "4e", 0.039, 0.7212, 0.0604], ["Se", "4e", 0.2392, 0.5966, 0.8593], ["Se", "4e", 0.4277, 0.6163, 0.4741], ["O", "4e", 0.0157, 0.7141, 0.2391], ["O", "4e", 0.07, 0.1934, 0.9936], ["O", "4e", 0.0781, 0.578, 0.3873], ["O", "4e", 0.1282, 0.5386, 0.9569], ["O", "4e", 0.2982, 0.5392, 0.7355], ["O", "4e", 0.3288, 0.0562, 0.8783], ["O", "4e", 0.4057, 0.1093, 0.4712], ["O", "4e", 0.4141, 0.7299, 0.1612], ["O", "4e", 0.4778, 0.5933, 0.3093]], "relaxed_in": "r²SCAN+U (U = 3 eV on Cu and 2.5 eV on Fe)", "starting_structure": "a measured one from the Crystallography Open Database"}, "values": {"neel_temperature_K": null, "mean_field_temperature_K": null, "curie_weiss_temperature_K": -81, "model_keeps_the_order": false, "magnon_bandwidth_meV": null, "mean_spins_with_what_they_induce_μB": {"Cu1": 1.0, "Cu2": 1.0, "Fe": 5.0}, "chief_couplings": [{"pair": "Cu2–Cu2", "distance_Å": 3.06, "neighbours": 1, "spins": "opposed", "J_meV": -13.9}, {"pair": "Cu2–Cu2", "distance_Å": 4.94, "neighbours": 1, "spins": "parallel", "J_meV": 0.48}, {"pair": "Cu2–Cu2", "distance_Å": 4.97, "neighbours": 1, "spins": "opposed", "J_meV": 0.18}, {"pair": "Cu1–Cu2", "distance_Å": 3.29, "neighbours": 2, "spins": "parallel", "J_meV": 1.6}, {"pair": "Cu1–Cu2", "distance_Å": 4.02, "neighbours": 2, "spins": "opposed", "J_meV": 0.09}, {"pair": "Cu1–Cu2", "distance_Å": 5.51, "neighbours": 2, "spins": "parallel", "J_meV": 0.08}, {"pair": "Cu1–Fe", "distance_Å": 3.5, "neighbours": 2, "spins": "opposed", "J_meV": -4.2}, {"pair": "Cu1–Fe", "distance_Å": 6.24, "neighbours": 2, "spins": "parallel", "J_meV": -0.9}, {"pair": "Cu1–Fe", "distance_Å": 6.5, "neighbours": 2, "spins": "opposed", "J_meV": -4.9}, {"pair": "Cu1–Fe", "distance_Å": 7.35, "neighbours": 2, "spins": "half opposed", "J_meV": -0.16}, {"pair": "Fe–Fe", "distance_Å": 5.41, "neighbours": 2, "spins": "opposed", "J_meV": -2.9}, {"pair": "Fe–Fe", "distance_Å": 5.78, "neighbours": 2, "spins": "half opposed", "J_meV": -3.1}, {"pair": "Fe–Fe", "distance_Å": 5.93, "neighbours": 2, "spins": "half opposed", "J_meV": -2.7}, {"pair": "Cu2–Fe", "distance_Å": 5.46, "neighbours": 1, "spins": "parallel", "J_meV": -0.26}, {"pair": "Cu2–Fe", "distance_Å": 5.65, "neighbours": 1, "spins": "opposed", "J_meV": 0.26}, {"pair": "Cu2–Fe", "distance_Å": 5.89, "neighbours": 1, "spins": "parallel", "J_meV": -1.1}]}, "ground_state": {"method": "r²SCAN+U", "program": "dft", "energy_above_hull_meV_per_atom": 6, "magnetic_order": "antiferromagnetic"}, "notes_on_the_results": {"notes": ["They are fitted to E = −Σ J e·e over pairs of unit vectors, so a positive J favours parallel spins. There are 28 couplings, out to 7.5 Å, which take in those of longer bonds. Of the couplings, 12 are too small to tell from none, and taken as none. The fit has no separate term for 2 bonds within that reach, the shortest at 6.64 Å, so their couplings are either missing or taken in by others. The fit misses the energies by 0.07 meV per spin, where those energies span 18 meV per spin.", "All of one atom's couplings add up to: Cu1 +19.6, Cu2 +14.1, Fe +12.4 meV. In such a sum each counts as positive where it favours this order. In the model, parallel spins lie 17 meV per spin above this order, with the structure held.", "Cooled in UppASD, the model ends in a spiral or canted state, 1.0 meV per spin below this order. That gain is 12.1% of the cooled state's energy. In that state the Fe–Fe pairs at 5.41 Å that are opposed in this order have a mean cosine of +0.06, and the Fe–Fe pairs at 5.78 Å that are parallel in this order have a mean cosine of −0.79.", "In a classical Monte Carlo (UppASD) the cooled state orders at 33 K, against 68 K in mean field. Since that state isn't the collinear order that was calculated, neither of its temperatures is given as a value.", "With the same couplings, quantum spins that all had one S would have mean-field and Curie–Weiss temperatures (S + 1)/S times as large as these classical ones. But the model's moments differ in size, and if the real spins do too, no such factor holds.", "The remaining notes are on the crystal's structure and ground state.", "The crystal lies 6 meV per atom above another structure of this formula, a measured one (COD 1558109) in space group P2_1/c too but with its atoms arranged differently."]}, "run_times": {"this_property": ["r²SCAN+U single point, 47 runs (spin-polarised): from 28 s (58 atoms, 12 k-points) to 2.4 min (116 atoms, 8 k-points) on 16 vCPUs (AMD EPYC), summing to 59 min.", "UppASD, classical Heisenberg Monte Carlo temperature scan with the model's ground state (20 spins and 116 couplings per cell, supercells of some thousands of spins): 75 s on 16 vCPUs (Intel Xeon).", "Together these used 16 vCPU-hours."]}}